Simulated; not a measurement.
{"formula": "MgZr3N", "space_group": "Pm-3m", "property": "relaxed structure and formation energy", "method": {"name": "r²SCAN", "program": "dft", "known_error": "On compounds other than oxides and halides in our tests, it missed measured formation enthalpies by 0.06 eV per atom and volumes by 1.6% on average. Its competing phases and elements may have used one too. Put on one zero, their energies agreed within 0.13 meV per atom in nine of ten, but about one magnetic run in fifty ended in another state."}, "notes": ["A learned potential took the relaxation's first steps, and DFT finished it. No distortion of lower symmetry was looked for, except any that an order of spins or orbitals brings, so the crystal may be unstable against one.", "The hull is built from a list of measured and predicted phases of these elements, in the same method. Most of those were relaxed by a learned potential and then loosely by DFT, which in a few left the potential's cell as it was.", "In our tests the cohesive energies of 22 transition metals missed by 0.4 eV per atom on average, and a compound carries its elements' errors in proportion.", "The states at the Fermi level are averaged over about 0.1 eV.", "The formation energy is relative to hcp Mg, ω-Zr (lower in r²SCAN than its usual form) and N₂ molecules."], "structure": {"cell": {"a": 4.518}, "sites": [["Mg", "1a", 0, 0, 0], ["Zr", "3c", 0, 0.5, 0.5], ["N", "1b", 0.5, 0.5, 0.5]], "relaxed_in": "r²SCAN", "before_relaxation": {"source": "a calculated one, made by putting other elements into a structure from the Materials Project or the Crystallography Open Database and relaxing it with the learned potential PET-OMat", "space_group": "Pm-3m", "cell": {"a": 4.523}, "sites": [["Mg", "1a", 0, 0, 0], ["Zr", "3c", 0, 0.5, 0.5], ["N", "1b", 0.5, 0.5, 0.5]]}}, "values": {"formation_energy_eV_per_atom": -0.804, "energy_above_hull_meV_per_atom": 34, "cohesive_energy_eV_per_atom": 5.52, "band_gap_eV": 0.0, "states_at_fermi_level_per_eV_per_atom": 0.46, "unenhanced_sommerfeld_coefficient_mJ_per_K2_per_mol_of_atoms": 1.09, "density_g_per_cm3": 5.62, "volume_Å3_per_atom": 18.45, "magnetic_order": "none", "dimensions_of_bonding": 3, "is_polar": false, "nearest_neighbours_Å": {"Zr–N": 2.26, "Mg–Zr": 3.19}, "neighbours": {"Mg": "12 Zr at 3.19 Å [cuboctahedron]", "Zr": "2 N at 2.26 Å (180° apart), 4 Mg at 3.19 Å and 8 Zr at 3.19 Å", "N": "6 Zr at 2.26 Å [NZr₆ octahedron]"}, "lowest_mixture_of_other_formulas": [{"formula": "Zr2N", "space_group": "P4_2/mnm", "share_of_atoms": 0.6, "formation_energy_eV_per_atom": -1.38, "structure_is_from": "the Materials Project"}, {"formula": "MgZr", "space_group": "P4/nmm", "share_of_atoms": 0.4, "formation_energy_eV_per_atom": -0.023, "structure_is_from": "OQMD"}], "energy_above_that_mixture_meV_per_atom": 34}, "notes_on_the_results": {"notes": ["Another structure of this formula, one built by analogy with a form of Zr₃ZnN, in space group Cmcm, is level with the crystal, and has nearly the same volume.", "No lower state came from starting with parallel spins. The first, coarse run had moments, which died in the relaxation."]}, "run_times": {"relaxation_and_ground_state": ["r²SCAN single point, 5 runs (5 atoms): from 4 s (5×5×5 k-mesh, spin-polarised) to 10 s (500 k-points, spin-polarised, light settings) on 4 vCPUs, summing to 28 s.", "r²SCAN relaxation (5 atoms, 500 k-points, spin-polarised, 4 steps): 10 s on 4 vCPUs (Intel Xeon 6975P-C).", "r²SCAN single point with band energies (5 atoms, 500 k-points, bands at 118 k-points): 11 s on 4 vCPUs (AMD EPYC 7R13).", "Together these used 3.3 vCPU-minutes."]}}